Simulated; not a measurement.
{"formula": "ZrAg2", "space_group": "Cmcm", "property": "a calculation that gave no result", "of": {"calculation": "magnetocrystalline anisotropy", "settings": {"functional": "r2SCAN", "self-consistent": false}}, "method": {"name": "magnetocrystalline anisotropy, for the crystal as relaxed in r²SCAN", "program": "dft"}, "notes": ["The remaining notes are on the crystal's structure and ground state.", "r²SCAN can give a metal moments that are too large, or that the real one lacks, and can choose the wrong order."], "caution": "The crystal's structure or ground state is in some doubt; see the notes after the results.", "structure": {"cell": {"a": 8.955, "b": 5.091, "c": 4.952}, "sites": [["Zr", "4c", 0, 0.2035, 0.25], ["Ag", "8g", 0.1716, 0.6925, 0.25]], "relaxed_in": "r²SCAN", "starting_structure": "a calculated one from the Alexandria database"}, "ground_state": {"method": "r²SCAN", "program": "dft", "energy_above_hull_meV_per_atom": 27, "magnetic_order": "antiferromagnetic"}, "notes_on_the_results": {"notes": ["The anisotropy is not settled, since the spins' response to spin–orbit coupling could not be solved.", "The remaining notes are on the crystal's structure and ground state.", "Another structure of this formula, one from Alexandria in space group P6/mmm, lies 7 meV per atom below the crystal."]}, "run_times": {"this_calculation": ["r²SCAN single point with force-theorem magnetic anisotropy, stopped by an error (12 atoms, 192 k-points, spin-polarised): 1.8 min on 16 vCPUs (Intel Xeon)."]}}